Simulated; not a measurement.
{"formula": "Ba2AgAu3Sn4", "space_group": "P-4m2", "property": "optical response and colour of a metal", "method": {"name": "r²SCAN", "program": "dft", "known_error": "In our tests on 21 metals, its reflectance near 633 nm missed the measured one by 4 percentage points in the median, but by 19 to 28 in copper, TiN and AuAl₂, and in an earlier test by 38 in VN."}, "notes": ["The spectrum is that of independent particles, without local fields or spin–orbit coupling. The free electrons' damping isn't calculated, but taken as 0.1 eV. The transitions between bands are smeared by 0.1 eV, and their lifetimes, which would smooth peaks and dips, are left out.", "A reflectance is a flat surface's at normal incidence, and the colour is that of its mirror reflection in daylight. They and ε are means over polarisations. The film is free-standing and has that mean ε, and the sunlight is AM1.5G. The sphere is far smaller than the wavelength, and a value for a range is a mean over photon energy. The dip is the lowest clear local minimum from 390 to 750 nm, and its place is only rough.", "r²SCAN puts the filled d bands of Au too high, so any transitions from them begin too low, in a true metal by some tenths of an eV.", "The lowest plasmon is taken as the first energy at which ε₁ rises through zero with an ε₂ under 2, or under 5 if that zero is sharp. The strongest peak of energy loss can lie far higher. Over 8 eV ε₁ often grazes zero, so the plasmon can be many eV wide, and another zero could have counted. Its energy hasn't been tested against measurement."], "structure": {"cell": {"a": 4.823, "c": 11.333}, "sites": [["Ba", "2g", 0, 0.5, 0.2441], ["Ag", "1a", 0, 0, 0], ["Au", "1b", 0.5, 0.5, 0], ["Au", "2g", 0, 0.5, 0.6303], ["Sn", "1c", 0.5, 0.5, 0.5], ["Sn", "1d", 0, 0, 0.5], ["Sn", "2g", 0, 0.5, 0.8736]], "relaxed_in": "r²SCAN", "starting_structure": "a calculated one from the Alexandria database"}, "values": {"unscreened_plasma_energy_of_free_electrons_eV": 4.76, "least_unscreened_plasma_energy_over_polarisations_eV": 3.74, "polarisation_of_plasmon_and_onset": "across c", "lowest_plasmon_eV": 11.09, "interband_onset_eV": null, "reflectance_percent": {"450 nm": 48, "550 nm": 45, "633 nm": 50, "650 nm": 52}, "permittivity_at_633_nm": {"ε1": -2.9, "ε2": 11}, "dip_in_reflectance": {"wavelength_nm": 560, "reflectance_percent": 44}, "interband_ε2": {"0.5 eV": 58, "0.75 eV": 27, "1 eV": 20, "1.25 eV": 20, "1.5 eV": 18, "2 eV": 11, "3 eV": 11, "5 eV": 6.2}, "plasmonic_quality_−ε1/ε2_at_633_nm": 0.26, "colour_CIELAB": {"L*": 74, "a*": 2, "b*": -2, "C*": 3}, "sunlight_absorbed_by_an_opaque_piece_percent": 40, "daylight_through_a_10_nm_film_percent": 35, "width_of_hyperbolic_range_eV": 0.0, "absorption_of_a_small_sphere_in_water_um2_per_um3": {"400 to 700 nm": 21, "700 to 1350 nm": 7.2}, "mean_interband_ε2_from_800_to_2500_nm": 25}, "ground_state": {"method": "r²SCAN", "program": "dft", "energy_above_hull_meV_per_atom": 0, "magnetic_order": "none"}, "notes_on_the_results": {"notes": ["The free electrons' plasma energy is 4.76 eV (5.2 across c and 3.7 along c). The plasmon is given for light polarised across c, where the crystal conducts best. With the transitions between bands, the lowest plasmon lies at 11.09 eV, where that polarisation's ε₁ rises through zero and ε₂, with the free electrons' part, is 1.0.", "For light polarised across c, the ε₂ of the transitions between bands is already over 1 at 0.3 eV, the lowest energy that is looked at, so no onset is given. A clear window, in which it stays under 1 just above the plasmon, is looked for only where the plasmon lies under 5 eV.", "At 633 nm, by axis, ε is −4.1 + 13i across c and −0.61 + 8.9i along c. Depending on the polarisation, it reflects 54% across c and 42% along c, a contrast of 12 points.", "The absorption of a small sphere of it in water has no strong, clear peak between 0.5 and 5 eV, but rises to 74 μm² per μm³ by 5 eV. The sphere's plasmon needs ε₁ near −3.5 and a small ε₂.", "From 2.01 eV to 3.04 eV, ε₁ is negative for one polarisation and positive for another, and that is the widest of several such stretches. But to count as hyperbolic it has to be larger in size than ε₂ in both, and no such range is 0.05 eV wide. Within that stretch it comes nearest at 2.48 eV, where ε is −2.6 + 13i across c and 3.1 + 11i along c."]}, "run_times": {"this_property": ["r²SCAN single point with independent-particle optics (10 atoms, 256 k-points, 128-point k-mesh for the optics, 161 bands, k·p interpolation between the k-points): 2.3 min on 4 vCPUs (AMD EPYC)."]}}